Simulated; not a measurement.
{"formula": "MgZrO3", "space_group": "R-3", "property": "large polarons", "method": {"name": "r²SCAN, by Fröhlich's model and Feynman's solution of it, from the band masses, the Born charges and the vibrations at Γ", "program": "dft", "known_error": "In our tests on six simple semiconductors and halides, the electrons' coupling lay within 20% of the value that follows from measurements in five (listed by Devreese, arXiv:cond-mat/0004497) and was half of it in CuCl (whose measured phonon we took from memory), and holes, edges of d or f bands and compounds of Pb, Bi or Po weren't tested."}, "notes": ["Masses are in electron masses, at the polar phonons' energy from each band edge, and α is the Fröhlich coupling. The model leaves out short-range forces, which can trap a carrier whatever its α.", "Here k is in the reciprocal vectors of the cell that is given.", "The remaining notes are on the crystal's structure and ground state.", "The gap in r²SCAN is typically 20 to 30% too narrow, by our tests."], "caution": "The crystal's structure or ground state is in some doubt; see the notes after the results.", "values": {"electron_frohlich_coupling": 5.35, "electron_polaron_binding_meV": 476, "electron_polaron_mass_m_e": null, "hole_frohlich_coupling": null, "hole_polaron_binding_meV": null, "hole_polaron_mass_m_e": null, "mean_longitudinal_polar_phonon_meV": 82}, "structure": {"cell": {"a": 5.335, "c": 14.124}, "sites": [["Mg", "6c", 0, 0, 0.1456], ["Zr", "6c", 0, 0, 0.3588], ["O", "18f", 0.0034, 0.3013, 0.251]], "relaxed_in": "r²SCAN", "starting_structure": "a calculated one from the Alexandria database"}, "ground_state": {"method": "r²SCAN", "program": "dft", "energy_above_hull_meV_per_atom": 70, "magnetic_order": "none"}, "notes_on_the_results": {"notes": ["ε∞ is 3.86 and ε₀ is 15.2, and 1/ε∞ − 1/ε₀, as a mean over directions, is 0.194. The longitudinal polar modes that screen most lie between 58 and 91 meV.", "Electrons, at a point near k = (0.24, 0.33, 0.52): the conductivity mass is 3.9, and α uses ⟨√m⟩² = 4.5. Summed over the polar modes, α is 5.35, and with a mean phonon of 82 meV the length √(ħ/2mω) is 3.2 Å. The polaron is bound by 476 meV, and its mass is 26. With the band's anisotropy, the coupling adds to the polaron's mass, to first order, as α = 6.98 would in a round band. By direction and band, the masses run from about 1.4 to 14 or more, so one mass stands for them only roughly. The polaron's mass counts as no value, since at so strong a coupling it rises steeply with any error in α, and the carrier may trap itself. Many carriers would lie further from the edge than the band was followed, so the conductivity mass and the polaron's mass are rough.", "Holes, at a point near k = (0.34, −0.22, 0.77): the conductivity mass is 4.6, and α uses ⟨√m⟩² = 3.8. Summed over the polar modes, α is 4.88, and with a mean phonon of 83 meV the length √(ħ/2mω) is 3.5 Å. The polaron is bound by 433 meV, and its mass is 21. With the band's anisotropy, the coupling adds to the polaron's mass, to first order, as α = 5.66 would in a round band. By direction and band, the masses run from about 2.0 to 11 or more, so one mass stands for them only roughly. The polaron's mass is unsure, since at so strong a coupling it rises steeply with any error in α, and the carrier may trap itself. Many carriers would lie further from the edge than the band was followed, so the conductivity mass and the polaron's mass are rough. None of these numbers for the holes counts as a value, since in r²SCAN another valley at a point near k = (0.6, −0.22, 0.59), or a flat stretch of the band, lies within 0.05 eV of their edge, and the model leaves that out.", "Each band within 0.12 eV of an edge is calculated out to 0.4 Å⁻¹ from it, and interpolated smoothly between the calculated directions. The conductivity mass is from the carriers' mean squared speed in those bands, by Boltzmann's weights. Their kT is set to two fifths of the phonons' energy, so that a parabolic band's current would be carried at that energy.", "For the coupling and the range of masses, a band is taken as a parabola in each direction, which understates α and the polaron's mass where it flattens further out. Where it doesn't reach the phonons' energy, the parabola is fitted where it comes nearest to that, and is rough. In the coupling, a split-off band counts by its Boltzmann factor at 300 K, or is left out if it's over 0.04 eV away and flat in some direction. A polaron's mass is the conductivity mass times the factor that Feynman's whole solution gives for the ellipsoid that best fits its band.", "The remaining notes are on the crystal's structure and ground state.", "Another structure of this formula, one from Alexandria in space group R3c, lies 23 meV per atom below the crystal."]}, "run_times": {"this_property": ["r²SCAN DFPT Γ-point phonons, permittivity and Born charges with their ground state (10 atoms, 98 k-points, further k-points of its own for the field's response): 13 s on 16 vCPUs (AMD EPYC).", "r²SCAN single point with band energies, 2 runs (10 atoms, 98 k-points, bands at 393 k-points): 9 to 10 s each on 16 vCPUs (AMD EPYC).", "r²SCAN single point with band energies, 5 runs (10 atoms, 98 k-points): from 5 s (bands at 1 k-point) to 6 s (bands at 16 k-points) on 4 vCPUs (AMD EPYC), summing to 27 s.", "r²SCAN single point with band energies, 2 runs (10 atoms, 98 k-points): 7 s (bands at 15 k-points) and 9 s (bands at 3 k-points) on 4 vCPUs (Intel Xeon).", "Together these used 11 vCPU-minutes."]}}